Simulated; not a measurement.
{"step": "SiH2I2* → SiHI2* + H*", "covered_by": "Si*, 18 in the cell, or 14.5 a nm²", "face": "tetragonal WSi₂(112)", "about": "Part of a network of reactions for the thermal atomic layer deposition of WSi2 on itself. The slab was cut from the crystal at rev-vdW-DF2's lattice (a = 3.226, c = 7.858 Å), and is 8.4 Å thick, with its lowest 57% of atoms held and Si outermost. In rev-vdW-DF2 it had the lowest surface energy of 19 endings of 9 low-index faces that aren't polar, each in its smallest cell, at chemical potentials midway between those of the film's equilibria with its two neighbouring solids. In rev-vdW-DF2's tests of this slab with Cl, CO and an adatom, a finer k-mesh than the energies' moved an energy of adsorption by up to 0.005 eV (0.3%), a wider cell (where the site was the same) by 0.04 eV (2.4%), and more held layers by 0.09 eV (5.5%), where the percentages are of those energies' mean size. Its outer atoms shift off their symmetric places, in patterns that lie within 0.02 eV a cell of one another. The film is taken to be this form of the crystal, though it may grow in another, or be amorphous.", "method": "Plane-wave PAW DFT in our DFT code. rev-vdW-DF2 made the structures and vibrations, from starts that learned potentials proposed, and r²SCAN+rVV10, optB88-vdW and RPBE are single points on those structures. optB88-vdW is close kin to rev-vdW-DF2, so their agreement shows little. RPBE has no dispersion, so it binds large fragments too weakly, to the slab and to each other. A star marks what is adsorbed. Energies are electronic, with no zero-point energy unless they say so. PET-MAD ran with D3 dispersion. The slab is W24Si60, with its lowest 48 atoms held, in a cell of 1.24 nm² by 27.5 Å, with a dipole correction. Its k-mesh is 2×2 shifted for structures and 3×3 for energies, which are extrapolated from a Gaussian smearing of 0.2 eV. Each energy had a search for lower electronic states. rev-vdW-DF2's also tested for a magnet, and the other methods have spin only where it found one. In a bond or a structure the slab's atoms are marked (s) and the layer's (l), and z is from the slab's highest atom under the layer alone. Atoms count as bonded within 1.22 times the sum of their covalent radii plus 0.1 Å, and hollows of different stacking aren't told apart. Wavenumbers are with the slab held still, so by the reduced mass the stretch of a bond to one of its atoms is too low, by up to about half where that atom is much the lighter. The layer is held still too, so the stretch of a heavy atom's bond to one of its light atoms can be several times too low. The layer serves as the surface. Its atoms stay near their places in the lowest arrangement found in which all touch the slab, and none of the slab's moves by over about 1.8 Å. Each energy is taken against that layer alone. Whatever the equation names is added to the whole layer. Whether such a layer would form, or last at a process's temperature, isn't tested here. Each reactant and product is at its lowest found, in a cell of its own with the whole layer. But SiH2I2* was sought by landing the free molecule, so a lower form may lie behind a barrier. A path may pass through such a form, and the values still count from the given one.", "the_layer_alone_in_rev-vdW-DF2": {"copies_by_their_bonds": {"Si to 1 Si": 7, "Si to 2 Si and 1 W": 6, "Si to 2 Si": 2, "Si to 1 Si and 1 W": 1, "Si to 3 Si and 1 W": 1, "Si to 3 Si": 1}, "contacts_of_bonding_length_between_copies": {"Si–Si": 27}, "it_rebuilds_the_face": "It moves atoms of the slab by up to about 1.4 Å."}, "search": "The learned potential PET-MAD began 18 scans and 40 guesses with the bonds half made, and refined the lowest. Another search began from a low pose of SiH2I2* that DFT had relaxed. DFT tried only the lowest few paths, and a lower one may exist. Moves between sites are taken to be faster than the step.", "known_errors": ["Against 15 barriers of small molecules on Ru, Rh, Ir and NiAl, derived from measurements (three are those of functionals that match molecular beams, one of them RPBE), the mean absolute error was 0.41 eV (46% of the mean size) in rev-vdW-DF2, 0.50 (55%) in r²SCAN+rVV10, 0.35 (39%) in optB88-vdW and 0.16 (18%) in RPBE. On average rev-vdW-DF2 put the 7 from the gas 0.56 eV (77%) too low, the 5 splittings on the surface 0.29 eV (31%) too low and the 3 recombinations 0.28 eV (22%) too high. In rev-vdW-DF2, 29 differences between them of over 0.2 eV (0.87 on average) were 58% off, and 86% had the right sign. So rev-vdW-DF2 missed our pass mark (0.2 eV and 25%, with differences under 50% off and 85% right in sign). RPBE met it. Trends between faces are barely tested. No measured case had a halogen, a precursor or a large ligand, or was on Mo or a silicide.", "That check is of clean faces. Among spectators only two values were checked, water's binding among O on Ru and CO's barrier to burning among O on Rh (with 0.44 of a layer, against the measured 0.5), and the mean absolute error was 0.18 eV (20% of the mean size) in rev-vdW-DF2, 0.33 (37%) in r²SCAN+rVV10, 0.18 (21%) in optB88-vdW and 0.27 (30%) in RPBE. These are too few for a pass.", "A lower arrangement may exist. A fragment that is no step's reactant has seldom had such a start.", "Of 161 random states and tops on covered faces, a search twice as long from another seed found one lower by over 0.1 eV for 29 (18%), by 1.12 eV at most, and only a higher one for 25. It found one for 1 of the 2 that had none.", "In 14 random cases with no spin in the narrower cells, VASP's r²SCAN+rVV10 gave the saddles' heights over their two ends within 0.008 eV of this program's on average (1.0% of their mean size), and 0.04 eV at worst."], "outcome": "The top is a saddle that was converged on DFT's forces, with a negative curvature along its mode. DFT relaxations from its two sides gave the structures before and after it. Those could stop at 0.05 eV/Å, so either may be a shelf and no true minimum.", "top_above_the_reactants_eV": {"covered": {"rev-vdW-DF2": 0.29, "r²SCAN+rVV10": 0.36, "optB88-vdW": 0.33, "RPBE": 0.48, "range": "0.19 eV, 52% of their mean size (0.07 eV without RPBE)"}, "clean": {"rev-vdW-DF2": 0.18, "r²SCAN+rVV10": 0.25, "optB88-vdW": 0.22, "RPBE": 0.28}}, "top_above_the_free_molecule_eV": {"clean": {"rev-vdW-DF2": -0.45, "r²SCAN+rVV10": -0.41, "optB88-vdW": -0.48, "RPBE": 0.46}}, "top_above_the_products_eV": {"clean": {"rev-vdW-DF2": 1.5, "r²SCAN+rVV10": 1.71, "optB88-vdW": 1.53, "RPBE": 1.55}}, "reaction_energy_eV": {"clean": {"rev-vdW-DF2": -1.31, "r²SCAN+rVV10": -1.46, "optB88-vdW": -1.31, "RPBE": -1.27}}, "rates": {"about": "By transition-state theory, at kT/h over the highest in free energy of the top and the two sides, with no tunnelling, diffusion or count of equivalent paths. Where two fragments meet, a constant is per site, and is to be multiplied by both coverages. The adsorbate's atoms vibrate harmonically on a rigid slab, with imaginary modes and those under 50 cm⁻¹ raised to that, which understates the entropy of what is loosely bound. They leave out the layer's own vibrations and the entropy of its arrangements.", "°C": [200, 300, 400], "forward": {"rev-vdW-DF2_zero_point_change_to_the_top_eV": -0.05, "rev-vdW-DF2_prefactor_over_the_top_at_300_°C_per_s": "1.8e+12", "log10_rate_constant_per_s": {"rev-vdW-DF2": [9.7, 10.2, 10.5], "r²SCAN+rVV10": [8.9, 9.5, 10.0], "optB88-vdW": [9.3, 9.8, 10.2], "RPBE": [7.7, 8.5, 9.1], "range": [2.0, 1.7, 1.4], "range_without_RPBE": [0.8, 0.7, 0.5]}}, "from_the_gas": {"about": "Of an ideal gas that is trapped at every collision, and then either leaves or takes this step, on 15 sites a nm².", "collisions_per_site_and_s_at_10_Pa": [4800.0, 4400.0, 4000.0], "log10_chance_per_collision": {"rev-vdW-DF2": [0.0, -0.2, -0.5], "r²SCAN+rVV10": [-0.1, -0.4, -0.7], "optB88-vdW": [0.0, 0.0, -0.2], "RPBE": [-10.7, -9.5, -8.6], "range": [10.7, 9.5, 8.4], "range_without_RPBE": [0.1, 0.4, 0.5]}}}, "in_rev-vdW-DF2": {"apart": {"SiH2I2*": "no bond to the slab", "H*": "H to 1 Si", "SiHI2*": "Si to 1 Si"}, "along_the_path": {"before": {"eV_against_the_top_on_the_structures_mesh": -0.28, "parting_Si2–H4_Å": 1.49, "bonded": "no bond to the slab"}, "top": {"eV_against_the_top_on_the_structures_mesh": 0.0, "parting_Si2–H4_Å": 1.58, "bonded": "Si to 1 Si; H to 1 Si"}, "after": {"eV_against_the_top_on_the_structures_mesh": -0.52, "parting_Si2–H4_Å": 2.18, "bonded": "Si to 1 Si; H to 1 Si"}}, "at_the_top": {"bonds_to_the_slab_Å": {"Si2–Si(l)": [2.87], "H4–Si(l)": [1.81]}, "own_bonds_Å": {"I1–Si2": 2.49, "Si2–H3": 1.5, "Si2–H4": 1.58, "Si2–I5": 2.5}, "bader_charge_e": -0.23, "bader_charges_e": {"I1": -0.45, "Si2": 1.89, "H3": -0.62, "H4": -0.62, "I5": -0.44}, "work_function_eV": {"the_layer_alone": 4.77, "with_it": 4.92}, "wavenumbers_cm-1": "107i 21 29 36 46 54 93 295 345 484 514 740 811 1563 2107"}}, "notes": ["SiH2I2* is taken as it lands from the gas, with no full bond from its Si to the slab. A form with one may be much lower, and may be the one in which it lands on another face.", "In RPBE the reactant lies above the free molecule at this structure, so barriers and rates from that state mean little there."], "doubts": ["Some of these results are doubtful; see the notes after them."], "notes_on_the_results": {"doubts": ["SiH2I2* moves an atom of the slab or the layer by 1.25 Å, so it doesn't simply lie on the face as that was cut.", "In rev-vdW-DF2 3 of 6 starts of SiH2I2* didn't stay as they were. The lowest of those moved an atom of the surface by 1.7 Å, 0.35 eV above the given state.", "H* moves an atom of the slab or the layer by 1.5 Å, so it doesn't simply lie on the face as that was cut.", "In rev-vdW-DF2 2 of 4 starts of SiHI2* didn't stay as they were. The lowest of those became SiHI* + I*, 0.88 eV below the given state, which may be short-lived.", "In rev-vdW-DF2 2 of 5 starts of SiHI2* on the clean face didn't stay as they were. The lowest of those became SiI2* + H*, 0.41 eV below the given state, which may be short-lived.", "The top moves an atom of the slab or the layer by 1.01 Å, so it doesn't simply lie on the face as that was cut."]}, "run_times": ["a search for a fragment's layers with the learned potential PET-MAD (113 atoms): 3,032 s on 16 vCPUs (AMD EPYC).", "anneals by molecular dynamics, and relaxations with a learned potential, and not DFT (102 atoms): 103 s on one shared H100.", "relaxations with a learned potential, and not DFT (102 atoms): 2 s on one shared H100.", "rev-vdW-DF2 relaxation of a slab in our DFT code, 5 runs (102 atoms): 54 to 123 s each on 16 vCPUs (AMD EPYC, Intel Xeon).", "rev-vdW-DF2 single point on a slab in our DFT code, with a search for lower electronic states, 4 runs (102 to 107 atoms): 28 to 656 s each on 16 vCPUs (AMD EPYC, Intel Xeon).", "a search for a fragment's poses with the learned potential PET-MAD (107 atoms): 932 s on 16 vCPUs (Intel Xeon).", "a search for a step's saddles with the learned potential PET-MAD, 2 runs (107 atoms): 1,843 to 3,167 s each on 16 vCPUs (Intel Xeon).", "rev-vdW-DF2 search for a saddle and its ends in our DFT code, with the learned potential PET-MAD choosing the steps, 2 runs (107 atoms): 1,013 to 2,876 s each on 16 vCPUs (Intel Xeon).", "r²SCAN+rVV10 single point on a slab in our DFT code, with a search for lower electronic states, 2 runs (102 to 107 atoms): 154 to 191 s each on 16 vCPUs (AMD EPYC, Intel Xeon).", "optB88-vdW single point on a slab in our DFT code, with a search for lower electronic states, 2 runs (102 to 107 atoms): 45 to 142 s each on 16 vCPUs (AMD EPYC, Intel Xeon).", "RPBE single point on a slab in our DFT code, with a search for lower electronic states, 2 runs (102 to 107 atoms): 33 to 51 s each on 16 vCPUs (AMD EPYC).", "rev-vdW-DF2 relaxation of a held top in our DFT code, with the learned potential PET-MAD choosing the steps (107 atoms): 188 s on 16 vCPUs (AMD EPYC).", "rev-vdW-DF2 force constants of an adsorbate by finite differences in our DFT code (107 atoms): 1,098 s on 16 vCPUs (Intel Xeon)."]}